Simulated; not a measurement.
{"formula": "KSrNb2O6F", "space_group": "Immm", "property": "orbital make-up of the electronic states", "method": {"name": "r²SCAN, with Löwdin's projections of the states", "program": "our DFT code", "known_error": "In our tests on 61 crystals, our DFT code and VASP agreed within 0.05 eV on a centre and 1 point on a share nine times in ten, but another choice of orbitals often changes a share by 10 to 60% of itself, and typically moves a centre by 0.1 eV, or by 0.3 for an early metal's d and 0.7 for a metal's p."}, "notes": ["Our DFT code projects the states on free atoms' orbitals, made orthogonal by Löwdin's method, and our own script averages over energy, so counts and shares are approximate.", "A shell's centre is the mean energy of the middle 80% of its filled states, over all its element's atoms, and its marks are the means around their 10% and 90% points. Its count includes its share of the bonds, so a formally empty shell has one too.", "What a shell has below the lowest energy that is counted, as in the 2s bands of N, O and F, is left out, so its count can be short.", "Energies are from the valence-band top, and states are counted down to −12 eV, or −17 for K 3p. A shell may have gaps between its marks, so its centre is a mean and needn't be a level. Weight in a distant band can pull a mark far out, and the centre too.", "The shares of the highest filled and the lowest empty state are means over any states that are degenerate with them. Those within 0.3 eV can differ, since a flatter band nearby can outweigh that state.", "The rest of the states lies in shells that aren't named, such as most elements' outer s, or in no orbital, as between the atoms. Most metals' empty p shells aren't projected on, so their neighbours' counts and shares take in part of that weight.", "The empty d shell of Sr is projected on for the shares, and not for the counts.", "The d shell of Sr is wide enough to take in part of the neighbours' states, so its weight in the filled states can be too high.", "The remaining notes are on the crystal's structure and ground state.", "The gap in r²SCAN is typically 20 to 30% too narrow, by our tests."], "values": {"filled_shells": {"K 3p": {"electrons_per_atom": 6.0, "centre_eV": -11.64, "lower_mark_eV": -11.7, "upper_mark_eV": -11.5}, "Nb 4d": {"electrons_per_atom": 2.6, "centre_eV": -3.73, "lower_mark_eV": -5.0, "upper_mark_eV": -2.2}, "O 2p": {"electrons_per_atom": 4.9, "centre_eV": -2.34, "lower_mark_eV": -4.5, "upper_mark_eV": -1.1}, "F 2p": {"electrons_per_atom": 5.7, "centre_eV": -4.16, "lower_mark_eV": -5.3, "upper_mark_eV": -2.4}}, "shares_within_0.3_eV_of_the_valence_band_top_percent": {"O 2p": 98, "Sr 4d": 1, "the rest": 1}, "shares_within_0.3_eV_of_the_conduction_band_bottom_percent": {"Nb 4d": 95, "O 2p": 4, "Sr 4d": 1, "the rest": 1}, "shares_of_the_highest_filled_state_percent": {"O 2p": 99}, "shares_of_the_lowest_empty_state_percent": {"Nb 4d": 99, "Sr 4d": 1}}, "structure": {"cell": {"a": 3.861, "b": 7.682, "c": 22.413}, "sites": [["K", "4i", 0, 0, 0.2351], ["Sr", "2a", 0, 0, 0], ["Sr", "2d", 0.5, 0, 0.5], ["Nb", "8l", 0, 0.2529, 0.3929], ["O", "4i", 0, 0, 0.4091], ["O", "4j", 0.5, 0, 0.0794], ["O", "8l", 0, 0.248, 0.0847], ["O", "8l", 0, 0.2743, 0.3146], ["F", "4h", 0, 0.2321, 0.5]], "relaxed_in": "r²SCAN", "starting_structure": "a measured one from the Crystallography Open Database"}, "ground_state": {"method": "r²SCAN", "program": "our DFT code", "energy_above_hull_meV_per_atom": 1, "magnetic_order": "none"}, "notes_on_the_results": {"notes": ["The highest energy at which K 3p holds most of the states is −11.53 eV, and the next band begins 6.05 eV above that."]}, "run_times": {"this_property": ["Our DFT code, r²SCAN single point with density of states, 2 runs (22 atoms, 7×7×7 k-mesh, 15×15×15 k-mesh for the density of states): 1.8 to 2.1 min each on 16 vCPUs (AMD EPYC).", "Of these, the runs added for the analysis of the shells (methods run: r²SCAN) used 34 vCPU-minutes.", "Of these, the runs added for the analysis of the band edges (methods run: r²SCAN) used 28 vCPU-minutes.", "A calculation may also rest on runs that weren't added for it."]}}